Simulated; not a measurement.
{"formula": "Co3TeO8", "space_group": "R-3m", "property": "relaxed structure and formation energy", "method": {"name": "r²SCAN+U (U = 2.3 eV on Co)", "program": "dft", "known_error": "On oxides and halides with a U in our tests, it missed measured formation enthalpies by 0.03 eV per atom and volumes by 1% on average. Its competing phases and elements may have used any of our builds. Put on one zero, their energies agreed within 0.13 meV per atom in nine of ten, but about one magnetic run in fifty ended in another state."}, "notes": ["A learned potential took the relaxation's first steps, and DFT finished it. No distortion of lower symmetry was looked for, except any that an order of spins or orbitals brings, so the crystal may be unstable against one.", "The values with spin–orbit coupling rest on a further run, with no atom moved and the spins started along c. All the others leave it out.", "The hull is built from a list of measured and predicted phases of these elements, in the same method. Most of those were relaxed by a learned potential and then loosely by DFT, which in a few left the potential's cell as it was.", "The energies of the metals with a U, and of O₂, F₂ and Cl₂, each have a shift that is fitted to measured formation enthalpies.", "A label such as O1 counts that element's sites, in the structure's order.", "The formation energy is relative to Co's fitted energy, trigonal Te and O₂'s fitted energy.", "r²SCAN+U can choose the wrong magnetic order, or give one to a crystal that really has none."], "caution": "Some of these results are doubtful; see the notes after them.", "structure": {"cell": {"a": 5.657, "c": 14.363}, "sites": [["Co", "9d", 0.5, 0, 0.5], ["Te", "3a", 0, 0, 0], ["O", "6c", 0, 0, 0.227], ["O", "18h", 0.1522, 0.8478, 0.0883]], "relaxed_in": "r²SCAN+U (U = 2.3 eV on Co)", "before_relaxation": {"source": "a calculated one from the Alexandria database", "space_group": "R-3m", "cell": {"a": 5.715, "c": 14.55}, "sites": [["Co", "9d", 0.5, 0, 0.5], ["Te", "3a", 0, 0, 0], ["O", "6c", 0, 0, 0.2263], ["O", "18h", 0.1528, 0.8472, 0.0891]]}}, "values": {"formation_energy_eV_per_atom": -0.998, "energy_above_hull_meV_per_atom": 140, "band_gap_eV": 0.0, "states_at_fermi_level_per_eV_per_atom": 0.05, "unenhanced_sommerfeld_coefficient_mJ_per_K2_per_mol_of_atoms": 0.11, "density_g_per_cm3": 5.41, "volume_Å3_per_atom": 11.06, "magnetic_order": "ferromagnetic", "kind_of_order_is_decided_in_this_method": true, "net_moment_μB_per_formula_unit": 1.0, "formation_energy_with_spin_orbit_eV_per_atom": -0.994, "band_gap_with_spin_orbit_eV": 0.0, "states_at_fermi_level_with_spin_orbit_per_eV_per_atom": 0.05, "dimensions_of_bonding": 3, "is_polar": false, "nearest_neighbours_Å": {"Co–O": 1.85, "Te–O": 1.96}, "neighbours": {"Co": "6 O (2 at 1.85 and 4 at 1.93 Å) [CoO₆ octahedron, angles 82 to 98°]", "Te": "6 O at 1.96 Å [TeO₆ octahedron, angles 83 to 97°]", "O1": "3 Co at 1.85 Å", "O2": "2 Co at 1.93 Å and 1 Te at 1.96 Å"}, "shortest_distances_of_other_pairs_Å": {"Co–Co": 2.83}, "lowest_mixture_of_other_formulas": [{"formula": "CoTeO4", "space_group": "P2_1/c", "share_of_atoms": 0.5, "formation_energy_eV_per_atom": -1.258, "structure_is_from": "the Materials Project"}, {"formula": "Co3O4", "space_group": "Fd-3m", "share_of_atoms": 0.389, "formation_energy_eV_per_atom": -1.309, "structure_is_from": "the Materials Project"}, {"formula": "O2", "share_of_atoms": 0.111}], "energy_above_that_mixture_meV_per_atom": 140}, "notes_on_the_results": {"notes": ["The states at the Fermi level are averaged over about 0.1 eV. Its bands overlap so little that this average may be what gives it most of them, so they and the Sommerfeld coefficient are only rough.", "Through its 6 O, Co shares edges with 4 Co and 2 Te. Through its 6 O, Te shares edges with 6 Co.", "Another structure of this formula, one from the Materials Project in space group P6_3mc, lies 52 meV per atom below the crystal. That structure has a formation energy of −1.051 eV per atom and 10.2 Å³ per atom, and is listed with 24 atoms in its primitive cell. On its own mesh of k-points, that structure's gap is 0.6 eV in r²SCAN+U (a full calculation may find another magnetic order, and a gap that differs by about 1 eV).", "Occupations of the d shells' natural orbitals, out of 1 for each spin, with U = 2.3 eV on Co: Co, majority 0.99 × 3, 0.37, 0.36 and minority 0.99 × 2, 0.85, 0.36, 0.35.", "Any gap is under 0.05 eV, as the valence and conduction bands touch or nearly do. They are at most 0.01 eV apart.", "With spin–orbit coupling any gap is at most 0.03 eV.", "The crystal comes out as a metal with its U, which suits insulators: a U favours moments, and an order of charges or orbitals that would open a gap can be missed."]}, "run_times": {"relaxation_and_ground_state": ["The learned potential PET-OMat, first guess at the structure, which DFT may not use (12 atoms): 7 s on 4 vCPUs (Intel Xeon).", "r²SCAN+U single point, 13 runs: from 10 s (12 atoms, 5×5×5 k-mesh, light settings) to 33 s (12 atoms, 7×7×7 k-mesh, spin-polarised) on 4 vCPUs (Intel Xeon), summing to 4.0 min.", "r²SCAN+U single point, 11 runs (spin-polarised): from 5 s (24 atoms, 108 k-points, light settings) to 80 s (24 atoms, 100 k-points, light settings) on 16 vCPUs, summing to 3.4 min.", "r²SCAN+U search for the lowest filling of the orbitals, 2 runs (12 atoms, spin-polarised, light settings): 3.6 min (16 k-points) and 7.7 min (25 k-points) on 4 vCPUs (Intel Xeon).", "r²SCAN+U relaxation, 7 runs (spin-polarised): from 5 s (12 atoms, 5×5×5 k-mesh, 5 steps) to 2.2 min (24 atoms, 160 k-points, 10 steps) on 16 vCPUs, summing to 5.9 min.", "r²SCAN+U single point with band energies, 3 runs (12 atoms, 7×7×7 k-mesh, spin-polarised): from 5 s (bands at 21 k-points) to 33 s (bands at 585 k-points) on 16 vCPUs, summing to 46 s.", "r²SCAN+U single point with band energies, 2 runs (12 atoms, 7×7×7 k-mesh, spin-polarised): 34 s (bands at 16 k-points) and 47 s (bands at 9 k-points) on 4 vCPUs (Intel Xeon).", "r²SCAN+U single point with density of states (12 atoms, 5×5×5 k-mesh, 10×10×10 k-mesh for the density of states, spin-polarised): 11 s on 16 vCPUs (AMD EPYC).", "r²SCAN+U+SOC single point with density of states (12 atoms, 5×5×5 k-mesh, 10×10×10 k-mesh for the density of states): 1.9 min on 16 vCPUs (Intel Xeon).", "r²SCAN+U+SOC single point with band energies (12 atoms, 5×5×5 k-mesh, bands at 14 k-points): 7 s on 16 vCPUs (AMD EPYC).", "Together these used 4.4 vCPU-hours."]}}